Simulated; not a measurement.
{"material": "amorphous Ni₄₁Cu₂₄Al₂₃P₁₂", "family": "amorphous metals", "design": {"base": "Ni", "second": "P", "second_percent": 12, "third": "Al", "third_percent": 23, "fourth": "Cu", "fourth_percent": 24}, "nominal_atomic_percent": {"Al": 23.0, "Cu": 24.0, "Ni": 41.0, "P": 12.0}, "method": "One cell of this glass, which learned potentials quenched from the melt and DFT then relaxed. One cell's values scatter about the glass's. So fast a quench leaves more disorder than a real glass has, and the composition may really crystallise or unmix. VASP then calculated the cells in r²SCAN at one k-point, without spin. A cell counts as relaxed if no force is over 0.15 eV/Å. For the moduli, our DFT code relaxed the atoms of this cell further, to a tolerance of 0.01 eV/Å, in r²SCAN at one k-point, at VASP's volume and with spin treated as in VASP. No atom moved by more than 0.07 Å. Our DFT code then relaxed the atoms again under each of six strains, at ±1%. A cell gives no moduli if an atom then moves by over 0.15 Å. One k-point is coarse for a metal, so a finer mesh could move the moduli either way. The moduli are Voigt's averages, an upper bound. Neighbours are counted within the mean of their solid-angle shells (but within 0.4 Å of the sum of their covalent radii for a pair of B or P with B, Si, P or Ge), and their means are over the atoms. The mean bond length averages each kind of bond's median. The formation energy is from the elements' crystals and molecules, whose runs had their own cutoff and k-meshes, with no correction.", "check_against_measurements": {"summary": "Against measurements on amorphous metals, this method's mean error, and its root-mean-square error in a change, were: density 3% high and 9% (31 cases); Young's modulus 9% low and 17% (58 cases, and 2 with no value). Over amorphous materials of all sorts, they were 1% high and 2% for 50 bond lengths, and 1% high and 13% for 53 coordination numbers. No formation energy or thermal conductivity was compared. Magnetisations were compared almost only for alloys rich in Fe, Co and Ni. The spins start parallel, so a dilute alloy can keep a moment here and really be no ferromagnet, as Co₄₅Y₅₅ did, with 0.12 T. Moduli for which DFT relaxed the atoms under strain, as here, weren't compared with measurements. In those that were, a learned potential proposed how the atoms shift, which relaxes them less fully, and so gives stiffer values. So this record's method is probably further below measured moduli, on average, than that comparison shows.", "properties": {"density": {"bar": "missed, with an error in a change of 9%, against a bar of 5.5% and 80% for predicting no change", "least_change_taken_as_resolved": "10%"}, "Young's modulus": {"bar": "unchecked", "least_change_taken_as_resolved": "22%"}}}, "known_limit": "The mean bond length averages each kind of bond's median length, by their numbers. So it isn't a true mean, and can't show a tail of long bonds.", "atoms_in_the_cell": {"Al": 23, "Cu": 25, "Ni": 42, "P": 12}, "density_g_per_cm3": 6.891, "youngs_modulus_gpa": 102.879, "mean_coordination": 11.725, "mean_bond_length_angstrom": 2.543, "formation_energy_ev_per_atom": -0.323, "bulk_modulus_gpa": 159.253, "shear_modulus_gpa": 36.945, "failures": [], "structure_from_the_learned_potential": {"cubic_cell_side_angstrom": 10.67, "positions_angstrom": {"Al": [[0.919, 4.614, 9.57], [8.593, 0.398, 6.647], [3.355, 7.805, 0.372], [4.243, 3.278, 5.862], [2.706, 9.013, 3.973], [6.726, 5.852, 9.627], [0.894, 7.079, 4.563], [2.022, 2.951, 1.226], [0.561, 0.149, 0.643], [8.966, 3.161, 6.183], [4.37, 1.485, 1.736], [1.011, 4.563, 3.178], [7.05, 6.92, 2.474], [2.73, 2.269, 9.18], [4.507, 0.709, 4.827], [7.716, 6.094, 6.668], [3.522, 6.853, 6.839], [9.196, 9.071, 9.934], [6.038, 8.963, 4.656], [1.808, 0.087, 7.908], [6.44, 2.019, 7.47], [6.245, 10.566, 0.508], [8.757, 2.474, 9.017]], "Cu": [[1.155, 8.983, 9.723], [5.673, 7.988, 7.293], [8.279, 7.061, 0.451], [7.916, 8.69, 6.844], [9.845, 7.438, 6.261], [4.801, 3.387, 8.462], [6.853, 8.508, 9.316], [4.143, 9.667, 1.965], [7.842, 9.259, 1.91], [10.303, 9.42, 7.538], [3.009, 10.512, 10.57], [8.77, 0.711, 0.53], [6.938, 1.521, 5.005], [0.446, 2.612, 8.262], [10.185, 0.516, 9.07], [5.409, 5.407, 7.388], [8.885, 4.761, 10.023], [4.778, 7.557, 2.951], [2.185, 0.488, 2.464], [7.571, 0.205, 8.958], [1.773, 8.583, 6.574], [5.83, 8.107, 0.778], [6.583, 3.98, 5.61], [4.061, 9.305, 6.146], [6.587, 3.285, 10.186]], "Ni": [[0.44, 3.027, 4.879], [2.353, 5.438, 0.722], [4.943, 1.316, 9.834], [10.142, 10.501, 2.763], [8.02, 7.378, 4.603], [2.698, 2.337, 3.986], [5.855, 5.104, 3.451], [9.606, 6.375, 2.852], [5.025, 5.749, 0.881], [2.354, 4.744, 5.093], [3.462, 8.998, 8.562], [6.068, 0.138, 2.995], [10.004, 5.247, 5.17], [7.539, 4.724, 1.518], [10.122, 8.482, 1.372], [3.544, 4.35, 2.727], [2.227, 2.351, 6.641], [2.239, 6.747, 9.041], [1.211, 6.197, 6.771], [10.595, 6.708, 10.322], [8.724, 7.041, 8.629], [2.323, 0.153, 5.498], [4.059, 3.462, 0.221], [4.085, 0.932, 7.415], [10.587, 4.662, 1.149], [8.169, 9.891, 4.54], [1.79, 8.892, 1.672], [6.243, 10.442, 6.688], [10.652, 2.467, 10.6], [9.262, 3.778, 3.275], [9.834, 4.953, 7.738], [2.526, 6.754, 2.901], [4.739, 7.043, 9.31], [0.17, 9.508, 4.967], [5.654, 6.714, 5.283], [9.336, 1.469, 4.501], [7.046, 2.151, 1.687], [0.124, 0.995, 6.454], [5.262, 2.66, 3.675], [0.21, 2.181, 2.41], [2.824, 4.558, 7.695], [7.456, 4.116, 7.988]], "P": [[0.787, 6.774, 1.626], [8.118, 0.767, 2.927], [0.793, 0.967, 4.265], [3.714, 5.198, 9.617], [0.211, 7.306, 8.293], [3.975, 5.867, 4.288], [9.002, 3.099, 1.191], [5.28, 10.148, 8.657], [5.549, 3.767, 1.767], [0.854, 4.107, 6.645], [7.951, 5.237, 4.116], [9.582, 8.492, 3.541]]}}, "structure_relaxed_by_dft": {"cubic_cell_side_angstrom": 10.674, "positions_angstrom": {"Al": [[0.935, 4.656, 9.548], [8.631, 0.413, 6.571], [3.369, 7.786, 0.359], [4.231, 3.248, 5.783], [2.884, 8.918, 4.011], [6.787, 5.872, 9.606], [0.812, 7.188, 4.519], [2.027, 2.95, 1.305], [0.6, 0.161, 0.748], [9.006, 3.214, 6.212], [4.353, 1.457, 1.731], [0.991, 4.59, 3.186], [7.085, 6.913, 2.479], [2.458, 2.203, 9.328], [4.475, 0.686, 4.736], [7.689, 6.108, 6.72], [3.571, 6.891, 6.834], [9.282, 9.057, 9.979], [5.971, 8.958, 4.602], [1.866, 0.029, 7.864], [6.425, 2.005, 7.552], [6.244, 10.59, 0.394], [8.661, 2.343, 9.15]], "Cu": [[1.211, 9.008, 9.763], [5.739, 7.971, 7.308], [8.361, 7.011, 0.475], [7.97, 8.725, 6.893], [9.842, 7.424, 6.307], [4.526, 3.215, 8.357], [6.9, 8.501, 9.361], [4.206, 9.627, 1.998], [7.839, 9.284, 1.772], [10.328, 9.446, 7.59], [2.989, 10.502, 0.03], [8.804, 0.657, 0.475], [6.883, 1.529, 5.065], [0.215, 2.741, 8.213], [10.364, 0.543, 9.127], [5.391, 5.295, 7.435], [8.966, 4.729, 9.946], [4.776, 7.435, 2.887], [2.22, 0.396, 2.607], [7.753, 0.051, 8.843], [1.77, 8.61, 6.451], [5.852, 8.093, 0.77], [6.594, 3.954, 5.64], [4.083, 9.331, 6.192], [6.43, 3.322, 10.033]], "Ni": [[0.45, 3.033, 4.882], [2.336, 5.442, 0.709], [4.755, 1.303, 9.862], [10.037, 10.537, 2.776], [7.995, 7.424, 4.652], [2.663, 2.341, 3.962], [5.89, 5.087, 3.453], [9.573, 6.395, 2.87], [5.104, 5.728, 0.846], [2.359, 4.733, 5.075], [3.539, 9.055, 8.631], [6.083, 0.146, 2.956], [10.075, 5.286, 5.133], [7.554, 4.696, 1.431], [10.162, 8.491, 1.442], [3.556, 4.313, 2.713], [2.234, 2.381, 6.776], [2.292, 6.793, 9.006], [1.236, 6.263, 6.734], [0.006, 6.719, 10.352], [8.77, 7.054, 8.68], [2.3, 0.142, 5.452], [4.02, 3.466, 0.218], [4.094, 0.896, 7.366], [10.552, 4.686, 1.152], [8.074, 9.961, 4.494], [1.835, 8.839, 1.729], [6.272, 10.432, 6.671], [0.079, 2.506, 10.604], [9.269, 3.835, 3.277], [9.847, 5.1, 7.669], [2.502, 6.705, 2.979], [4.76, 7.037, 9.295], [10.582, 9.61, 5.098], [5.669, 6.694, 5.318], [9.274, 1.549, 4.488], [6.997, 2.11, 1.476], [0.15, 1.044, 6.483], [5.298, 2.65, 3.637], [0.188, 2.174, 2.434], [2.816, 4.67, 7.646], [7.537, 4.086, 7.98]], "P": [[0.791, 6.756, 1.687], [8.068, 0.867, 2.885], [0.722, 0.954, 4.281], [3.742, 5.187, 9.593], [0.255, 7.327, 8.324], [4.0, 5.826, 4.314], [9.047, 3.071, 1.208], [5.361, 10.208, 8.671], [5.565, 3.766, 1.749], [0.861, 4.156, 6.636], [7.96, 5.257, 4.198], [9.515, 8.539, 3.548]]}}, "run_times": ["melt and quench on the learned potential PET-MAD-S 1.6 (98 atoms): 4,758 s on 4 vCPUs (AMD EPYC).", "tight r²SCAN relaxation in our DFT code, 6 runs (98 to 102 atoms): 23 to 88 s each on 16 vCPUs (AMD EPYC, Intel Xeon).", "r²SCAN relaxations in our DFT code at a strain of each sign, 23 runs (98 to 102 atoms): 38 to 119 s each on 16 vCPUs (AMD EPYC, Intel Xeon)."]}